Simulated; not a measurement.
{"formula": "Sn4O(PO4)2", "space_group": "P2_1/c", "property": "refractive index and optical absorption", "method": {"name": "r²SCAN by independent particles, moved to HSE06's gap, without excitons, local fields, phonons or spin–orbit coupling", "program": "dft", "known_error": "In our tests on 54 crystals with direct gaps over 1.2 eV, it missed the refractive index measured below the gap by 3% on average, while Abbe numbers were about a quarter too high, and absorption near the edge was often only half the measured."}, "notes": ["Coordinates of k are in the reciprocal axes of the conventional cell.", "The remaining notes are on the crystal's structure and ground state.", "The gap in r²SCAN is typically 20 to 30% too narrow, by our tests."], "values": {"refractive_index_at_long_wavelengths": 1.98, "electronic_permittivity": 3.92, "refractive_index_at_589_nm": 2.05, "refractive_index_at_589_nm_by_polarisation": {"at 7° from c": 2.02, "nearly perpendicular to the bc plane": 2.05, "along b": 2.07}, "birefringence_at_long_wavelengths": 0.049, "birefringence_at_589_nm": 0.052, "abbe_number": 19, "onset_of_direct_absorption_at_1_per_μm_eV": 4.19, "onset_above_band_gap_eV": 0.07, "onset_of_direct_absorption_at_10_per_μm_eV": 4.34, "direct_absorption_at_589_nm_per_μm": 0, "efficiency_of_an_ideal_solar_cell_0.5_μm_thick_by_direct_absorption_percent": 0.0}, "structure": {"cell": {"a": 7.432, "b": 9.544, "c": 14.729, "beta": 110.93}, "sites": [["Sn", "4e", 0.1021, 0.178, 0.3992], ["Sn", "4e", 0.166, 0.1228, 0.6712], ["Sn", "4e", 0.3455, 0.0222, 0.1187], ["Sn", "4e", 0.3566, 0.6647, 0.9048], ["P", "4e", 0.0718, 0.5735, 0.3375], ["P", "4e", 0.4044, 0.6611, 0.146], ["O", "4e", 0.02, 0.188, 0.2429], ["O", "4e", 0.0832, 0.5159, 0.6447], ["O", "4e", 0.1151, 0.5402, 0.8846], ["O", "4e", 0.1876, 0.6578, 0.4289], ["O", "4e", 0.1934, 0.6101, 0.1239], ["O", "4e", 0.206, 0.0225, 0.8063], ["O", "4e", 0.4214, 0.6831, 0.6697], ["O", "4e", 0.4639, 0.0749, 0.269], ["O", "4e", 0.4638, 0.6265, 0.0582]], "relaxed_in": "r²SCAN", "starting_structure": "a calculated one from the Materials Project"}, "ground_state": {"method": "r²SCAN", "program": "dft", "energy_above_hull_meV_per_atom": 2, "magnetic_order": "none"}, "notes_on_the_results": {"notes": ["Every transition is moved up by 0.59 eV, which makes the least direct gap 4.17 eV, as in HSE06. The band gap in HSE06 is 4.11 eV, and without phonons nothing is absorbed between the two.", "The transition across r²SCAN's least direct gap, at a point near k = (0.37, 0, −0.2), is weak: its Kane energy 2|p|²/m is 0.30 eV, as a mean over polarisations. The first transition at that point whose mean Kane energy is 1 eV or more lies 0.55 eV higher.", "Some polarisation reaches 1 per μm at 4.17 eV, and at 4.30 eV all of them do, a spread of 0.13 eV. The first polarisation lies perpendicular to the ab plane and the last along b, 90° apart.", "Up to 11 eV, the mean ε₂, smoothed, has peaks of 4.8 at 5.4 eV, 4.5 at 6.5 eV and 3.5 at 7.6 eV.", "The onsets share the error of HSE06's gap. In our tests on crystals other than halides to which it gave 4 to 6 eV, HSE06 missed 14 measured band gaps by 0.4 eV on average, nearly always too narrow, and 28 edges of absorption by as much, either way."]}, "run_times": {"this_property": ["HSE06 single point with band energies (60 atoms, 6 k-points, bands at 11 k-points): 2.8 min on 32 vCPUs (AMD EPYC).", "r²SCAN single point with independent-particle optics, 2 runs (60 atoms, 24 k-points): 64 s (1 k-point for the optics, 109 empty bands) and 23 min (198 empty bands) on 16 vCPUs (AMD EPYC).", "Together these used 8.0 vCPU-hours."]}}